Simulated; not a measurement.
{"formula": "NiSb2O6", "space_group": "P4_2/mnm", "property": "band gap", "method": {"name": "HSE06, without phonons or spin–orbit coupling, but for the values that name the coupling", "program": "dft", "known_error": "In our tests on 44 magnetic insulators of 3d metals, HSE06 missed the measured gap, mostly an edge of absorption, by 0.7 eV on average, and was usually too wide."}, "notes": ["Whether the gap is direct is judged in the zone of the magnetic cell, which is twice as large as the crystal's primitive cell and folds its bands.", "Excitations within a partly filled d shell can absorb light far below this gap.", "That is with the moments along c, and is only an estimate, since a magnet's band edges may be other states in the two methods.", "The remaining notes are on the crystal's structure and ground state.", "r²SCAN+U can choose the wrong magnetic order, or give one to a crystal that really has none."], "structure": {"cell": {"a": 4.661, "c": 9.255}, "sites": [["Ni", "2a", 0, 0, 0], ["Sb", "4e", 0, 0, 0.3323], ["O", "4f", 0.3097, 0.3097, 0], ["O", "8j", 0.302, 0.302, 0.3284]], "relaxed_in": "r²SCAN+U (U = 2.4 eV on Ni)", "starting_structure": "a calculated one from the Materials Project"}, "values": {"band_gap_eV": 2.85, "gap_type": "direct", "least_direct_gap_eV": 2.85, "band_gap_with_spin_orbit_eV": 2.85, "sizes_of_the_largest_moments_within_atomic_spheres_μB": {"Ni": 1.73}}, "measured": ["Measured on NiSb2O6 (tetragonal trirutile, P42/mnm): band gap 3.2 eV (powder, nanostructure, UV-vis absorption).", "Measured: ordered moment 1.6 μB (for Ni, 1.5 K, neutron powder diffraction)."], "ground_state": {"method": "r²SCAN+U", "program": "dft", "energy_above_hull_meV_per_atom": 0, "band_gap_eV": 1.94, "band_gap_with_spin_orbit_eV": 1.94, "magnetic_order": "antiferromagnetic"}, "notes_on_the_results": {"notes": ["Spin–orbit coupling doesn't change the gap in r²SCAN+U on this structure, and so is taken not to change HSE06's."]}, "run_times": {"this_property": ["HSE06 single point with band energies (36 atoms, 45 k-points, bands at 3 k-points, spin-polarised): 8.8 min on 32 vCPUs (Intel Xeon)."]}}